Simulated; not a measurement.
{"formula": "CaCuSeF", "space_group": "P4/nmm", "property": "spin–orbit splittings at the band edges", "method": {"name": "r²SCAN with spin–orbit coupling", "program": "dft", "known_error": "In our tests on 11 semiconductors with no atom heavier than tellurium, r²SCAN's split-off energies were typically 5% under the measured ones (in Carrier and Wei, arXiv:cond-mat/0403409), while its gaps are usually too narrow, and its spin splittings have had only one test against measurement (Sakano et al., arXiv:1205.3005)."}, "notes": ["The bands, and so the gap, were made self-consistent with spin–orbit coupling, with no atom moved.", "The crystal has an inversion, which with time reversal keeps every level twofold, so no band's spins are split.", "The remaining notes are on the crystal's structure and ground state.", "r²SCAN puts Cu's and Ag's filled d levels too high, so such a compound's gap is typically 0.6 to 1.1 eV too narrow, and can close."], "values": {"r²SCAN_gap_without_the_coupling_eV": 1.82, "r²SCAN_gap_with_the_coupling_eV": 1.77, "valence_top_at": "Γ", "conduction_bottom_at": "Γ", "valence_spin_splitting_meV": 0, "valence_spin_splitting_coefficient_α_eV_Å": 0, "conduction_spin_splitting_meV": 0, "conduction_spin_splitting_coefficient_α_eV_Å": 0}, "structure": {"origin_choice": 2, "cell": {"a": 3.885, "c": 8.649}, "sites": [["Ca", "2c", 0.25, 0.25, 0.3487], ["Cu", "2a", 0.75, 0.25, 0], ["Se", "2c", 0.25, 0.25, 0.8177], ["F", "2b", 0.75, 0.25, 0.5]], "relaxed_in": "r²SCAN", "starting_structure": "a calculated one, made by putting other elements into a structure from the Materials Project or the Crystallography Open Database and relaxing it with the learned potential PET-OMat"}, "ground_state": {"method": "r²SCAN", "program": "dft", "energy_above_hull_meV_per_atom": 11, "magnetic_order": "none"}, "notes_on_the_results": {"notes": ["Without the coupling, neither edge is a threefold level that lies clear of the other bands, so no split-off energy is given."]}, "run_times": {"this_property": ["r²SCAN+SOC single point with band energies (8 atoms, 72 k-points, with a search for the band edges): 69 s on 16 vCPUs (AMD EPYC)."]}}